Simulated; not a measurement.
{"formula": "C28H20N4O10", "space_group": "P-1", "property": "orbital make-up of the electronic states", "method": {"name": "r²SCAN+rVV10, with Löwdin's projections of the states", "program": "our DFT code", "known_error": "In our tests on 61 crystals, our DFT code and VASP agreed within 0.05 eV on a centre and 1 point on a share nine times in ten, but another choice of orbitals often changes a share by 10 to 60% of itself, and typically moves a centre by 0.1 eV, or by 0.3 for an early metal's d and 0.7 for a metal's p."}, "notes": ["Our DFT code projects the states on free atoms' orbitals, made orthogonal by Löwdin's method, and our own script averages over energy, so counts and shares are approximate.", "A shell's centre is the mean energy of the middle 80% of its filled states, over all its element's atoms, and its marks are the means around their 10% and 90% points. Its count includes its share of the bonds, so a formally empty shell has one too.", "What a shell has below the lowest energy that is counted, as in the 2s bands of N, O and F, is left out, so its count can be short.", "Energies are from the valence-band top, and states are counted down to −12 eV. A shell may have gaps between its marks, so its centre is a mean and needn't be a level. Weight in a distant band can pull a mark far out, and the centre too.", "The shares of the highest filled and the lowest empty state are means over any states that are degenerate with them. Those within 0.3 eV can differ, since a flatter band nearby can outweigh that state.", "The rest of the states lies in shells that aren't named, such as most elements' outer s, or in no orbital, as between the atoms."], "caution": "The crystal's structure or ground state is in some doubt; see the notes after the results.", "values": {"filled_shells": {"C 2p": {"electrons_per_atom": 2.6, "centre_eV": -5.45, "lower_mark_eV": -9.6, "upper_mark_eV": -1.8}, "H 1s": {"electrons_per_atom": 0.6, "centre_eV": -5.95, "lower_mark_eV": -9.6, "upper_mark_eV": -3.5}, "O 2p": {"electrons_per_atom": 4.3, "centre_eV": -4.31, "lower_mark_eV": -8.3, "upper_mark_eV": -1.7}, "N 2p": {"electrons_per_atom": 2.9, "centre_eV": -6.46, "lower_mark_eV": -8.9, "upper_mark_eV": -1.2}}, "shares_within_0.3_eV_of_the_valence_band_top_percent": {"C 2p": 52, "N 2p": 33, "O 2p": 11, "H 1s": 2, "the rest": 2}, "shares_within_0.3_eV_of_the_conduction_band_bottom_percent": {"C 2p": 74, "O 2p": 23, "the rest": 2}, "shares_of_the_highest_filled_state_percent": {"C 2p": 56, "N 2p": 27, "O 2p": 13, "H 1s": 2, "the rest": 2}, "shares_of_the_lowest_empty_state_percent": {"C 2p": 74, "O 2p": 23, "the rest": 2}}, "structure": {"cell": {"a": 8.058, "b": 8.79, "c": 9.142, "alpha": 110.48, "beta": 104.57, "gamma": 96.54}, "sites": [["C", "2i", 0.0171, 0.2496, 0.0741], ["C", "2i", 0.034, 0.4459, 0.9431], ["C", "2i", 0.0498, 0.6436, 0.8134], ["C", "2i", 0.0573, 0.2928, 0.9531], ["C", "2i", 0.0748, 0.4934, 0.8218], ["C", "2i", 0.1244, 0.1787, 0.8336], ["C", "2i", 0.1343, 0.3769, 0.6977], ["C", "2i", 0.273, 0.8345, 0.4535], ["C", "2i", 0.3097, 0.9265, 0.3609], ["C", "2i", 0.3102, 0.6798, 0.4229], ["C", "2i", 0.384, 0.6132, 0.2975], ["C", "2i", 0.3854, 0.8576, 0.234], ["C", "2i", 0.4209, 0.7022, 0.2045], ["C", "2i", 0.4212, 0.9526, 0.1342], ["H", "2i", 0.0379, 0.133, 0.0822], ["H", "2i", 0.0792, 0.6763, 0.7175], ["H", "2i", 0.2294, 0.1316, 0.4864], ["H", "2i", 0.2173, 0.8895, 0.5511], ["H", "2i", 0.2826, 0.6082, 0.4926], ["H", "2i", 0.3156, 0.1525, 0.34], ["H", "2i", 0.3018, 0.9827, 0.0728], ["H", "2i", 0.4749, 0.6463, 0.1064], ["H", "2i", 0.4739, 0.8806, 0.0402], ["H", "2i", 0.5153, 0.0717, 0.2104], ["O", "2i", 0.1495, 0.0449, 0.8274], ["O", "2i", 0.1593, 0.2292, 0.7145], ["O", "2i", 0.1607, 0.3945, 0.5804], ["O", "2i", 0.3744, 0.3703, 0.3371], ["O", "2i", 0.4823, 0.3925, 0.1484], ["N", "2i", 0.2698, 0.0761, 0.3889], ["N", "2i", 0.4165, 0.4509, 0.2597]], "relaxed_in": "r²SCAN+rVV10", "starting_structure": "a measured one from the Crystallography Open Database"}, "ground_state": {"method": "r²SCAN+rVV10", "program": "our DFT code", "energy_above_hull_meV_per_atom": 302, "magnetic_order": "none"}, "notes_on_the_results": {"notes": ["The remaining notes are on the crystal's structure and ground state.", "In our tests on crystals of molecules, so narrow a gap in r²SCAN+rVV10 was typically 25 to 40% narrower than HSE06's, which may itself be too narrow."]}, "run_times": {"this_property": ["Our DFT code, r²SCAN+rVV10 single point with density of states (62 atoms, 36 k-points, 392-point k-mesh for the density of states): 1.8 min on 16 vCPUs (AMD EPYC)."]}}